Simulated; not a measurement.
{"formula": "ZnGaAlSe4", "space_group": "I-4", "property": "infrared spectrum", "method": {"name": "r²SCAN, from the harmonic vibrations at Γ and the Born charges", "program": "dft", "known_error": "In our tests of r²SCAN on 200 measured infrared and Raman lines of 41 crystals, half of the frequencies were within 1.6% and nine in ten within 7%, soft ones worst, but no intensity was compared with a measurement."}, "notes": ["By symmetry, the optical modes are 3A, seen in Raman spectra alone; and 5B + 5E, seen in both Raman and infrared spectra.", "Only a few kinds of bond are examined in naming a mode's motion, so it may also stretch others.", "The lines are at their harmonic, transverse frequencies. Stability away from Γ wasn't calculated. Intensities are areas, averaged over directions and for a mole of the formula as it's written. A relative one has the largest as 100, and is null where symmetry forbids the line. Brackets give the direction of the field that is absorbed. Only the main shares of the kinetic energy are given.", "The remaining notes are on the crystal's structure and ground state.", "The gap in r²SCAN is typically 20 to 30% too narrow, by our tests."], "values": {"infrared_active_lines": 10, "strongest_line_cm-1": 363, "its_intensity_km_per_mol": 499, "total_intensity_km_per_mol": 1733, "highest_polar_longitudinal_frequency_cm-1": 382, "lines": [{"frequency_cm-1": 84, "symmetry": "E (⊥ c)", "relative_intensity": 4, "raman_active": true, "kinetic_energy": "Se 68%, Zn 23%"}, {"frequency_cm-1": 92, "symmetry": "B (∥ c)", "relative_intensity": 0, "raman_active": true, "kinetic_energy": "Zn 39%, Se 33%, Ga 28%"}, {"frequency_cm-1": 114, "symmetry": "E (⊥ c)", "relative_intensity": 3, "raman_active": true, "kinetic_energy": "Se 55%, Ga 24%"}, {"frequency_cm-1": 140, "symmetry": "B (∥ c)", "relative_intensity": 4, "raman_active": true, "kinetic_energy": "Se 87%"}, {"frequency_cm-1": 142, "symmetry": "A", "relative_intensity": null, "raman_active": true, "kinetic_energy": "Se 100%"}, {"frequency_cm-1": 185, "symmetry": "A", "relative_intensity": null, "raman_active": true, "kinetic_energy": "Se 100%"}, {"frequency_cm-1": 193, "symmetry": "E (⊥ c)", "relative_intensity": 39, "raman_active": true, "kinetic_energy": "Zn 50%, Se 48%"}, {"frequency_cm-1": 210, "symmetry": "A", "relative_intensity": null, "raman_active": true, "kinetic_energy": "Se 100%"}, {"frequency_cm-1": 216, "symmetry": "B (∥ c)", "relative_intensity": 24, "raman_active": true, "kinetic_energy": "Se 53%, Zn 44%"}, {"frequency_cm-1": 235, "symmetry": "E (⊥ c)", "relative_intensity": 70, "raman_active": true, "kinetic_energy": "Ga 54%, Se 46%", "motion": "stretches Ga–Se"}, {"frequency_cm-1": 252, "symmetry": "B (∥ c)", "relative_intensity": 40, "raman_active": true, "kinetic_energy": "Ga 52%, Se 47%", "motion": "stretches Ga–Se"}, {"frequency_cm-1": 331, "symmetry": "B (∥ c)", "relative_intensity": 62, "raman_active": true, "kinetic_energy": "Al 82%", "motion": "stretches Al–Se"}, {"frequency_cm-1": 363, "symmetry": "E (⊥ c)", "relative_intensity": 100, "raman_active": true, "kinetic_energy": "Al 83%, Se 17%", "motion": "stretches Al–Se"}]}, "structure": {"cell": {"a": 5.573, "c": 10.901}, "sites": [["Zn", "2a", 0, 0, 0], ["Ga", "2b", 0, 0, 0.5], ["Al", "2c", 0, 0.5, 0.25], ["Se", "8g", 0.2385, 0.2542, 0.6327]], "relaxed_in": "r²SCAN", "starting_structure": "a calculated one, made by putting other elements into a structure from the Materials Project or the Crystallography Open Database and relaxing it with the learned potential PET-OMat"}, "ground_state": {"method": "r²SCAN", "program": "dft", "energy_above_hull_meV_per_atom": 2, "magnetic_order": "none"}, "notes_on_the_results": {"notes": ["The Born charges, as means over directions and each element's atoms, are 2.09 for Zn, 2.63 for Ga, 2.51 for Al and −1.81 for Se. A line's dipole needn't follow from the mean Born charges, since their principal values run from −2.35 to −0.95 for Se."]}, "run_times": {"this_property": ["r²SCAN DFPT Γ-point phonons, permittivity and Born charges with their ground state (7 atoms, 5×5×5 k-mesh, further k-points of its own for the field's response): 24 s on 16 vCPUs (AMD EPYC)."]}}